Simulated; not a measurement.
{"formula": "Cs3ZnF6", "space_group": "C2/m", "property": "plasma frequency and Fermi velocity", "method": {"name": "r²SCAN", "program": "The DFT code and BoltzTraP2 26.3.1", "known_error": "In our tests on 28 metals, its plasma frequencies missed the measured ones by 13% in the median and were mostly too high, most of all in the magnets Fe and FeSn, at 1.7 and 2.6 times the measured."}, "notes": ["BoltzTraP2 interpolated the bands from 504 irreducible k-points. The sums over the Fermi surface are at 300 K, without spin–orbit coupling. The plasma frequency is Drude's, unscreened. All electrons are taken to have one mean free path λ, which isn't calculated. Correlations that make electrons heavier are left out.", "These are the figures of the magnetic order that is given, and can change much with that order.", "The remaining notes are on the crystal's structure and ground state.", "Without a U, r²SCAN can turn an insulating oxide or halide with moments into a metal.", "r²SCAN can give a metal moments that are too large, or that the real one lacks, and can choose the wrong order."], "caution": "The crystal's structure or ground state is in some doubt; see the notes after the results.", "structure": {"cell": {"a": 11.427, "b": 6.547, "c": 6.731, "beta": 124.96}, "sites": [["Cs", "2a", 0, 0, 0], ["Cs", "4i", 0.2457, 0, 0.743], ["Zn", "2d", 0, 0.5, 0.5], ["F", "4i", 0.2954, 0, 0.25], ["F", "8j", 0.0258, 0.2896, 0.3235]], "relaxed_in": "r²SCAN", "starting_structure": "a calculated one from the Open Quantum Materials Database"}, "values": {"plasma_frequency_eV": 1.3, "rms_fermi_velocity_1e5_m_per_s": 1.68, "resistivity_times_mean_free_path_1e-16_ohm_m2": 50.2, "lowest_plasma_frequency_eV": 1.28, "highest_plasma_frequency_eV": 1.33, "resistivity_times_mean_free_path_along_best_axis_1e-16_ohm_m2": 48.0, "resistivity_times_mean_free_path_along_worst_axis_1e-16_ohm_m2": 51.4, "spin_polarisation_of_current_percent": -100}, "ground_state": {"method": "r²SCAN", "program": "dft", "energy_above_hull_meV_per_atom": 6, "magnetic_order": "ferromagnetic", "kind_of_order_is_decided_in_this_method": false}, "notes_on_the_results": {"notes": ["The plasma frequency is 1.33 eV at 12° from c, 1.29 along b and 1.28 at 12° from the normal to the bc plane, with a root mean square of 1.30.", "The resistivity times λ is 48.0 × 10⁻¹⁶ Ω m² at 15° from c and 51.4 across that direction, with a harmonic mean of 50.2.", "The mean plasma frequency is 0.00 eV for the majority spin and 1.30 eV for the minority spin, which add in squares. In these sums the two spins have 0.00 and 0.47 states per eV and atom. With one relaxation time, the current's spin polarisation is 100%, in favour of the minority spin.", "The remaining notes are on the crystal's structure and ground state.", "The crystal's relaxation began in space group P-1 with 10 atoms in the primitive cell, and ended within 0.03 Å of the higher symmetry of space group C2/m.", "The magnetic order is undecided, since the lowest states are too close to rank with confidence."]}, "run_times": {"this_property": ["r²SCAN single point with band energies, 3 runs (10 atoms, 8×8×8 k-mesh, spin-polarised): from 26 s (bands at 504 k-points) to 73 s (bands at 320 k-points) on 16 vCPUs, summing to 2.6 min.", "BoltzTraP2, band interpolation and Boltzmann transport, 2 runs (10 atoms, 3 bands): 3 s (172 irreducible k-points) and 3 s (504 irreducible k-points) on 4 vCPUs (Intel Xeon).", "Together these used 43 vCPU-minutes."]}}